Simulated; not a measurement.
{"series": "Loss of I from MHI3 as a radical, in the gas", "what_changes": "the central atom, M", "about": "These values are gathered from the members' own records, and the series may have further members that aren't given here. A pair of members is compared in the methods that have both. The methods disagree on it if two put it in opposite orders, each by more than any stated margin, and it's otherwise too close to tell if one is within that margin. Signs are counted likewise. A percentage is null where the mean size is within the margin. Agreement between methods doesn't show that they're right.", "quantities": [{"quantity": "the reaction's enthalpy at 298 K, in kJ/mol", "methods_and_checks": ["Single points, in Gaussian bases, on PBE0-D3(BJ) structures, with shared vibrational and spin–orbit terms. CCSD(T) is in a triple-zeta basis, with MP2's correction to quadruple zeta. A member may never have been made. The check that follows covers only the members that are marked as within it. On 36 measured main-group bond enthalpies (nearly all to H, halogens or alkyls, and none of them to Ga or In), ωB97M-V is off by a mean of 10 kJ/mol (3.1%), and passes the marks that were set beforehand."], "members": [{"member": "CHI3", "note": "It's within the check.", "ωB97M-V": 177.5, "PBE0-D3(BJ)": 178.0, "r²SCAN-D4": 164.0, "ωB97M(2)": 191.3, "CCSD(T)": 188.8}, {"member": "GeHI3", "note": "It's within the check.", "ωB97M-V": 229.7, "PBE0-D3(BJ)": 240.1, "r²SCAN-D4": 230.5, "ωB97M(2)": 249.1, "CCSD(T)": 246.6}, {"member": "SnHI3", "note": "It's within the check.", "ωB97M-V": 230.1, "PBE0-D3(BJ)": 237.8, "r²SCAN-D4": 228.7, "ωB97M(2)": 247.0, "CCSD(T)": 242.1}], "agreement": {"margin": 4.0, "all methods": {"on_each_member's_sign": {"agree": 3, "disagree": 0}, "on_each_pair's_order": {"agree": 2, "disagree": 0, "too_close_to_tell": 1}}, "PBE0-D3(BJ) against ωB97M-V": {"on_each_member's_sign": {"agree": 3, "disagree": 0}, "on_each_pair's_order": {"agree": 2, "disagree": 0, "too_close_to_tell": 1}, "mean_difference": 6.2, "mean_absolute_difference_as_percent_of_the_mean_size": 2.9, "mean_absolute_difference_in_changes_between_members_as_percent_of_their_mean_size": 18.8}, "r²SCAN-D4 against ωB97M-V": {"on_each_member's_sign": {"agree": 3, "disagree": 0}, "on_each_pair's_order": {"agree": 2, "disagree": 0, "too_close_to_tell": 1}, "mean_difference": -4.7, "mean_absolute_difference_as_percent_of_the_mean_size": 2.5, "mean_absolute_difference_in_changes_between_members_as_percent_of_their_mean_size": 27.2}, "ωB97M(2) against ωB97M-V": {"on_each_member's_sign": {"agree": 3, "disagree": 0}, "on_each_pair's_order": {"agree": 2, "disagree": 0, "too_close_to_tell": 1}, "mean_difference": 16.7, "mean_absolute_difference_as_percent_of_the_mean_size": 7.9, "mean_absolute_difference_in_changes_between_members_as_percent_of_their_mean_size": 10.6}, "CCSD(T) against ωB97M-V": {"on_each_member's_sign": {"agree": 3, "disagree": 0}, "on_each_pair's_order": {"agree": 2, "disagree": 0, "too_close_to_tell": 1}, "mean_difference": 13.4, "mean_absolute_difference_as_percent_of_the_mean_size": 6.3, "mean_absolute_difference_in_changes_between_members_as_percent_of_their_mean_size": 10.6}}}, {"quantity": "the length of the bond that breaks, in Å", "methods_and_checks": ["Relaxed in PBE0-D3(BJ), in the DFT code. On 33 measured gas-phase bond lengths, PBE0-D3(BJ) is off by a mean of 0.009 Å (0.5%), and passes the marks that were set beforehand."], "members": [{"member": "CHI3", "PBE0-D3(BJ)": 2.129}, {"member": "GeHI3", "PBE0-D3(BJ)": 2.501}, {"member": "SnHI3", "PBE0-D3(BJ)": 2.668}]}]}